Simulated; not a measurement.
{"formula": "Y4Ga2S", "space_group": "C2/m", "property": "altermagnetism and spin splitting", "method": {"name": "r²SCAN", "program": "dft", "known_error": "Its classing of a given order agreed with a second analysis for all 137 antiferromagnets in our tests, so it is as sure as the calculated order and structure."}, "caution": "The crystal's structure or ground state is in some doubt; see the notes after the results.", "values": {"is_altermagnet": false, "largest_spin_moment_within_a_sphere_μB": 0.11}, "structure": {"cell": {"a": 12.041, "b": 4.121, "c": 8.477, "beta": 124.82}, "sites": [["Y", "4i", 0.0857, 0, 0.376], ["Y", "4i", 0.324, 0, 0.9103], ["Ga", "4i", 0.3803, 0, 0.3343], ["S", "2a", 0, 0, 0]], "relaxed_in": "r²SCAN", "starting_structure": "a calculated one from the Alexandria database"}, "ground_state": {"method": "r²SCAN", "program": "dft", "energy_above_hull_meV_per_atom": 35, "magnetic_order": "antiferromagnetic"}, "notes_on_the_results": {"notes": ["In the calculated order, spins are parallel out to 4.12 Å, and opposed in all of the Y1–Y1 pairs at 5.47 Å and in none at 5.53 Å. An element's sites are numbered as they come in the structure. The real crystal's pattern can be another.", "It isn't an altermagnet, since a translation takes one spin's atoms to the other's, which makes the two spins' bands the same at every k-point. None of the orders that were searched is one.", "The remaining notes are on the crystal's structure and ground state.", "Only some starts reach its moments, and DFT often gives such a metal moments that the real one lacks, so this one's may not be real."]}}